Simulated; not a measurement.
{"step": "Al(C2H5)3* → Al(C2H5)2* + C2H5*", "covered_by": "I*, 6 in the cell, or 5.2 a nm²", "face": "Al₃Sc(111)", "about": "Part of a network of reactions for the thermal atomic layer deposition of Al3Sc on itself. The slab was cut from the crystal at rev-vdW-DF2's lattice (a = 4.094 Å), and is 7.3 Å thick, with its lowest 50% of atoms held and Al and Sc outermost. In rev-vdW-DF2 it had the lowest surface energy of 9 endings of 5 low-index faces that aren't polar, each in its smallest cell, at chemical potentials midway between those of the film's equilibria with its two neighbouring solids. In rev-vdW-DF2's tests of this slab with Cl, CO and an adatom, a finer k-mesh than the energies' moved an energy of adsorption by up to 0.03 eV (2.3%), a wider cell (where the site was the same) by 0.04 eV (2.8%), and more held layers by 0.11 eV (7.6%), where the percentages are of those energies' mean size.", "method": "Plane-wave PAW DFT in our DFT code. rev-vdW-DF2 made the structures and vibrations, from starts that learned potentials proposed, and r²SCAN+rVV10, optB88-vdW and RPBE are single points on those structures. optB88-vdW is close kin to rev-vdW-DF2, so their agreement shows little. RPBE has no dispersion, so it binds large fragments too weakly, to the slab and to each other. A star marks what is adsorbed. Energies are electronic, with no zero-point energy unless they say so. PET-MAD ran with D3 dispersion. The slab is Al48Sc16, with its lowest 32 atoms held, in a cell of 1.16 nm² by 27.5 Å, with a dipole correction. Its k-mesh is 2×2 shifted for structures and 3×3 shifted for energies, which are extrapolated from a Gaussian smearing of 0.2 eV. Each energy had a search for lower electronic states. rev-vdW-DF2's also tested for a magnet, and the other methods have spin only where it found one. In a bond or a structure the slab's atoms are marked (s) and the layer's (l), and z is from the slab's highest atom under the layer alone. Atoms count as bonded within 1.22 times the sum of their covalent radii plus 0.1 Å, and hollows of different stacking aren't told apart. Wavenumbers are with the slab held still, so by the reduced mass the stretch of a bond to one of its atoms is too low, by up to about half where that atom is much the lighter. The layer is held still too, so the stretch of a heavy atom's bond to one of its light atoms can be several times too low. The layer's copies are spectators, and whatever the equation names is added to them. Every structure has that same count, which stay whole on the slab but are arranged anew, and its energy is taken against the layer alone, as its own search arranged it, which needn't be the lowest way. What is added can squeeze the spectators into the rest of a small cell, which can cost more than on a wide face at this coverage. Only a metal atom that is added, bare or in a complex, may bond to spectators, and not if one of its ligands is their like. Any other bond to one counts as another species, and so as another step. Whether such a layer would form, or last at a process's temperature, isn't tested here. Each reactant and product is at its lowest found, in a cell of its own with the whole layer. But Al(C2H5)3* was sought by landing the free molecule, so a lower form may lie behind a barrier. A path may pass through such a form, and the values still count from the given one.", "the_layer_alone_in_rev-vdW-DF2": {"copies_by_their_bonds": {"I to 2 Al and 1 Sc": 4, "I to 1 Al and 1 Sc": 2}}, "search": "The learned potential PET-MAD began 18 scans and 40 guesses with the bonds half made, tried tops in 64 further arrangements of the spectators, and refined the lowest. DFT tried 3 of its lowest paths, and a lower one may exist. Moves between sites, of the spectators too, are taken to be faster than the step.", "known_errors": ["Against 15 barriers of small molecules on Ru, Rh, Ir and NiAl, derived from measurements (three are those of functionals that match molecular beams, one of them RPBE), the mean absolute error was 0.41 eV (46% of the mean size) in rev-vdW-DF2, 0.50 (55%) in r²SCAN+rVV10, 0.35 (39%) in optB88-vdW and 0.16 (18%) in RPBE. On average rev-vdW-DF2 put the 7 from the gas 0.56 eV (77%) too low, the 5 splittings on the surface 0.29 eV (31%) too low and the 3 recombinations 0.28 eV (22%) too high. In rev-vdW-DF2, 29 differences between them of over 0.2 eV (0.87 on average) were 58% off, and 86% had the right sign. So rev-vdW-DF2 missed our pass mark (0.2 eV and 25%, with differences under 50% off and 85% right in sign). RPBE met it. Trends between faces are barely tested. No measured case had a halogen, a precursor or a large ligand, or was on Mo or a silicide.", "In all 26 whole reactions that were checked against tabulated enthalpies (of metal halides, carbonyls and RuO₄), all four methods put the way from the gaseous precursor to the film too far uphill, by a mean 1.6 to 1.9 eV a molecule (47% to 57% of the mean size). Their spread doesn't show this error, and how it's shared among the steps is unknown.", "That check is of clean faces. Among spectators only two values were checked, water's binding among O on Ru and CO's barrier to burning among O on Rh (with 0.44 of a layer, against the measured 0.5), and the mean absolute error was 0.18 eV (20% of the mean size) in rev-vdW-DF2, 0.33 (37%) in r²SCAN+rVV10, 0.18 (21%) in optB88-vdW and 0.27 (30%) in RPBE. These are too few for a pass.", "A lower arrangement may exist. A fragment that is no step's reactant has seldom had such a start.", "Of 161 random states and tops on covered faces, a search twice as long from another seed found one lower by over 0.1 eV for 29 (18%), by 1.12 eV at most, and only a higher one for 25. It found one for 1 of the 2 that had none.", "In 14 random cases with no spin in the narrower cells, VASP's r²SCAN+rVV10 gave the saddles' heights over their two ends within 0.008 eV of this program's on average (1.0% of their mean size), and 0.04 eV at worst."], "outcome": "The top is a saddle that was converged on DFT's forces, with a negative curvature along its mode. DFT relaxations from its two sides gave the structures before and after it. Those could stop at 0.05 eV/Å, so either may be a shelf and no true minimum.", "top_above_the_reactants_eV": {"covered": {"rev-vdW-DF2": 0.43, "r²SCAN+rVV10": 0.44, "optB88-vdW": 0.46, "RPBE": 0.66, "range": "0.23 eV, 46% of their mean size (0.03 eV without RPBE)"}, "clean": {"rev-vdW-DF2": 0.18, "r²SCAN+rVV10": 0.13, "optB88-vdW": 0.21, "RPBE": 0.24}}, "top_above_the_free_molecule_eV": {"covered": {"rev-vdW-DF2": -0.28, "r²SCAN+rVV10": -0.31, "optB88-vdW": -0.47, "RPBE": 1.06, "range": "1.53 eV, 289% of their mean size (0.19 eV without RPBE)", "signs": "differ, but only by RPBE's"}, "clean": {"rev-vdW-DF2": -1.25, "r²SCAN+rVV10": -1.34, "optB88-vdW": -1.27, "RPBE": 0.19}}, "rise_of_the_top_from_the_clean_face_eV": {"rev-vdW-DF2": 0.96, "r²SCAN+rVV10": 1.03, "optB88-vdW": 0.8, "RPBE": 0.88, "range": "0.23 eV, 25% of their mean size (0.23 eV without RPBE)", "signs": "agree"}, "rates": {"about": "By transition-state theory, at kT/h over the highest in free energy of the top and the two sides, with no tunnelling, diffusion or count of equivalent paths. Where two fragments meet, a constant is per site, and is to be multiplied by both coverages. The adsorbate's atoms vibrate harmonically on a rigid slab, with imaginary modes and those under 50 cm⁻¹ raised to that, which understates the entropy of what is loosely bound. They leave out the layer's own vibrations and the entropy of its arrangements. The products apart have no energy here, so no rise to them is counted.", "°C": [200, 300, 400], "forward": {"rev-vdW-DF2_zero_point_change_to_the_top_eV": 0.01, "rev-vdW-DF2_prefactor_over_the_top_at_300_°C_per_s": "4.1e+11", "log10_rate_constant_per_s": {"rev-vdW-DF2": [6.9, 7.7, 8.3], "r²SCAN+rVV10": [6.9, 7.7, 8.3], "optB88-vdW": [6.7, 7.5, 8.1], "RPBE": [4.6, 5.8, 6.7], "range": [2.3, 1.9, 1.6], "range_without_RPBE": [0.2, 0.2, 0.2]}}, "from_the_gas": {"about": "Of an ideal gas that is trapped at every collision, and then either leaves or takes this step, on 15 sites a nm². It assumes a free way to where the path begins, which may be a ready hole in the layer, so the real chance may be orders of magnitude lower.", "collisions_per_site_and_s_at_10_Pa": [7600.0, 6900.0, 6300.0], "log10_chance_per_collision_if_the_way_in_is_free": {"rev-vdW-DF2": [-3.9, -4.2, -4.4], "r²SCAN+rVV10": [-3.6, -4.0, -4.3], "optB88-vdW": [-1.9, -2.6, -3.1], "RPBE": [-18.2, -16.1, -14.5], "range": [16.3, 13.5, 11.4], "range_without_RPBE": [2.0, 1.6, 1.3]}}}, "in_rev-vdW-DF2": {"apart": {"Al(C2H5)3*": "it lies clear of the slab; Al to a spectator's I"}, "along_the_path": {"before": {"eV_against_the_top_on_the_structures_mesh": -0.18, "parting_Al1–C16_Å": 2.36, "bonded": "C to 1 Al; Al to a spectator's I"}, "top": {"eV_against_the_top_on_the_structures_mesh": 0.0, "parting_Al1–C16_Å": 3.23, "bonded": "C to 1 Al; Al to a spectator's I"}, "after": {"eV_against_the_top_on_the_structures_mesh": -0.38, "parting_Al1–C16_Å": 3.9, "bonded": "C to 1 Al and 1 Sc; H to 1 Sc; Al to a spectator's I (×2)"}}, "at_the_top": {"bonds_to_the_slab_Å": {"C16–Al(s)": [2.09]}, "own_bonds_Å": {"Al1–C2": 1.97, "C2–C5": 1.54, "Al1–C9": 1.97, "C9–C12": 1.54, "C16–C19": 1.52}, "bader_charge_e": -0.02, "bader_charges_e": {"Al1": 2.12, "C2": -0.67, "C5": 0.03, "C9": -0.69, "C12": 0.03, "C16": -0.6, "C19": 0.01}, "work_function_eV": {"the_layer_alone": 4.58, "with_it": 4.09}, "wavenumbers_cm-1": "33 45 56 63 76 91 102 111 142 155 165 174 189 205 208 257 265 319 381 525 530 584 626 656 855 897 905 923 934 938 959 987 993 1082 1168 1171 1186 1208 1214 1338 1353 1363 1368 1384 1396 1422 1434 1445 1447 1454 1460 2694 2890 2911 2924 2926 2932 2958 2973 2977 2981 2981 2991 2992 2999 3012", "to_the_nearest_spectators_Å": ["Al1–I(l) 2.61", "H18–I(l) 2.87", "H22–I(l) 2.87"], "structure_Å": "Al1 0.00 0.00 4.51; C2 1.45 0.05 5.84; H3 1.70 -0.97 6.17; H4 2.37 0.47 5.40; C5 0.99 0.90 7.04; H6 0.78 1.94 6.74; H7 1.76 0.95 7.82; H8 0.08 0.50 7.50; C9 -1.80 -0.69 4.91; H10 -2.35 -0.93 3.99; H11 -2.32 0.19 5.34; C12 -1.84 -1.86 5.90; H13 -2.87 -2.14 6.16; H14 -1.32 -1.62 6.84; H15 -1.35 -2.76 5.49; C16 1.78 -1.46 2.24; H17 0.86 -0.95 2.65; H18 1.59 -2.53 2.43; C19 3.05 -1.01 2.95; H20 3.95 -1.41 2.46; H21 3.08 -1.36 3.99; H22 3.15 0.09 2.96; Al(s) 1.45 -0.87 0.26; I(l) 0.05 2.03 2.88; I(l) -1.16 -3.33 2.36; I(l) 4.02 2.73 2.25"}}, "notes": ["Al(C2H5)3* is bound differently on the clean face (Al to 2 Al and 1 Sc; C to 1 Sc; H to 1 Sc), so the two faces' values are of unlike states.", "The two faces' tops are bound in unlike ways, so their difference includes a change of path.", "In RPBE the reactant lies above the free molecule at this structure, so barriers and rates from that state mean little there."], "doubts": ["The barrier to getting through the layer from the gas has no estimate here, and may be what limits this step.", "Some of these results are doubtful; see the notes after them."], "notes_on_the_results": {"doubts": ["On a rigid slab the saddle has no imaginary mode, so its lowest one is left out of the rates."]}, "run_times": ["a search for a fragment's layers with the learned potential PET-MAD (76 atoms): 1,589 s on 16 vCPUs (AMD EPYC).", "anneals by molecular dynamics, and relaxations with a learned potential, and not DFT (70 atoms): 92 s on one shared H100.", "relaxations with a learned potential, and not DFT (70 atoms): 1 s on one shared H100.", "rev-vdW-DF2 relaxation of a slab in our DFT code, 5 runs (70 atoms): 42 to 99 s each on 16 vCPUs (AMD EPYC, Intel Xeon).", "rev-vdW-DF2 single point on a slab in our DFT code, with a search for lower electronic states, 4 runs (70 to 92 atoms): 15 to 504 s each on 16 vCPUs (AMD EPYC, Intel Xeon).", "a search for a fragment's poses with the learned potential PET-MAD (86 atoms): 1,544 s on 16 vCPUs (AMD EPYC).", "a search for a step's saddles with the learned potential PET-MAD, 2 runs (86 to 92 atoms): 1,834 to 4,393 s each on 16 vCPUs (AMD EPYC, Intel Xeon).", "a search for a fragment's poses among spectators with the learned potential PET-MAD (92 atoms): 1,231 s on 16 vCPUs (Intel Xeon).", "rev-vdW-DF2 search for a saddle and its ends in our DFT code, with the learned potential PET-MAD choosing the steps (92 atoms): 1,256 s on 16 vCPUs (Intel Xeon).", "r²SCAN+rVV10 single point on a slab in our DFT code, with a search for lower electronic states, 2 runs (70 to 92 atoms): 118 to 223 s each on 16 vCPUs (AMD EPYC, Intel Xeon).", "optB88-vdW single point on a slab in our DFT code, with a search for lower electronic states, 2 runs (70 to 92 atoms): 33 to 34 s each on 16 vCPUs (AMD EPYC).", "RPBE single point on a slab in our DFT code, with a search for lower electronic states, 2 runs (70 to 92 atoms): 30 to 34 s each on 16 vCPUs (AMD EPYC, Intel Xeon).", "rev-vdW-DF2 force constants of an adsorbate by finite differences in our DFT code, 4 runs (92 atoms): 379 to 567 s each on 16 vCPUs (AMD EPYC, Intel Xeon)."]}